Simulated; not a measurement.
{"formula": "LaPd2SnP", "space_group": "P4/nmm", "property": "Mössbauer parameters", "of": {"nucleus": "119Sn"}, "method": {"name": "r²SCAN", "program": "dft", "known_error": "In our tests its isomer shifts missed 27 measured ones by 0.12 mm/s on average, and its splittings were typically a quarter off, and too large for tin(II)."}, "notes": ["The parameters are for atoms at rest. Velocities are for the γ ray of 23.87 keV. The splitting has the sign of eQVzz, for the excited level's tabulated quadrupole moment Q of −132 mb (Stone, IAEA, INDC(NDS)-0833, 2021).", "The isomer shift is against CaSnO₃ or SnO₂, from the density at the nucleus by a straight line that is fitted to the measured shifts of 27 sites. How well it ranks similar crystals hasn't been tested.", "Spin–orbit coupling is left out, which can move the gradients at and beside Sn. In our tests it moved some heavy elements' by next to nothing, and Bi's in Bi₂Se₃ by over half."], "values": {"sites": {"Sn": {"isomer_shift_mm_per_s": 1.83, "quadrupole_splitting_mm_per_s": 1.19, "Vzz_1e21_V_per_m2": -14.3, "asymmetry": 0, "Vzz_axis": "along c"}}}, "structure": {"origin_choice": 2, "cell": {"a": 4.287, "c": 10.894}, "sites": [["La", "2c", 0.25, 0.25, 0.2194], ["Pd", "2a", 0.75, 0.25, 0], ["Pd", "2c", 0.25, 0.25, 0.6575], ["Sn", "2b", 0.75, 0.25, 0.5], ["P", "2c", 0.25, 0.25, 0.8752]], "relaxed_in": "r²SCAN", "starting_structure": "a calculated one from the Open Quantum Materials Database"}, "ground_state": {"method": "r²SCAN", "program": "dft", "energy_above_hull_meV_per_atom": 60, "magnetic_order": "none"}, "notes_on_the_results": {"notes": ["By Löwdin's projections, Sn's valence shell holds 1.37 s and 2.79 p electrons, of which the p orbital along the axis of Vzz holds 1.10 electrons, and the two across it 0.85 each on average. These counts move charge from anions to cations, so they compare only between sites with like neighbours, and to about 0.03 electron. In our tests such counts followed large changes of a gradient, but not always those of about 10%. In a few test crystals an s electron was worth about +3.6 mm/s of shift, and a p electron −0.4."]}, "run_times": {"this_property": ["r²SCAN single point with electric field gradients, 2 runs (10 atoms): 11 s (968 k-points) and 20 s (1,960 k-points) on 16 vCPUs (AMD EPYC).", "r²SCAN single point (10 atoms, 432 k-points): 26 s on 4 vCPUs (AMD EPYC).", "Together these used 10 vCPU-minutes."]}}